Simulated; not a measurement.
{"formula": "NaBaAgSnSe4", "space_group": "I-4", "property": "effective masses", "method": {"name": "r²SCAN+rVV10 without spin–orbit coupling or phonons, as the bare bands' conductivity masses, averaged over each edge's carriers at 300 K", "program": "The DFT code and BoltzTraP2 26.3.1", "known_error": "In our tests against HSE06 with spin–orbit coupling, r²SCAN's mean masses were 8% off for the electrons of 12 semiconductors and 13% off for the holes of nine, which were mostly too light."}, "notes": ["A carrier's mass is the harmonic mean over directions.", "The distance to the next band is the least at one k-point, among the states within 0.1 eV of the edge.", "Coordinates of k are in the reciprocal axes of the conventional cell.", "The remaining notes are on the crystal's structure and ground state.", "r²SCAN+rVV10 puts Cu's and Ag's filled d levels too high, so such a compound's gap is typically 0.6 to 1.1 eV too narrow, and can close."], "structure": {"cell": {"a": 7.429, "c": 8.273}, "sites": [["Na", "2a", 0, 0, 0], ["Ag", "2b", 0, 0, 0.5], ["Ba", "2c", 0, 0.5, 0.25], ["Sn", "2d", 0, 0.5, 0.75], ["Se", "8g", 0.1917, 0.2919, 0.5791]], "relaxed_in": "r²SCAN+rVV10", "starting_structure": "a calculated one from the Open Quantum Materials Database"}, "values": {"electron_mass_mₑ": 0.28, "electron_masses_by_direction_mₑ": {"in the ab plane": 0.25, "along c": 0.34}, "electron_density_of_states_mass_mₑ": 0.27, "effective_density_of_conduction_states_at_300_K_per_cm3": 3.4e+18, "conduction_bottom_at": "Γ", "distance_to_the_next_conduction_band_eV": 1.53, "hole_mass_mₑ": 0.9, "hole_masses_by_direction_mₑ": {"in the ab plane": 0.69, "along c": 2.2}, "hole_density_of_states_mass_mₑ": 0.99, "effective_density_of_valence_states_at_300_K_per_cm3": 2.5e+19, "valence_top_at": "zone-boundary point k = (0, 0, 1)", "distance_to_the_next_valence_band_eV": 1.06}, "ground_state": {"method": "r²SCAN+rVV10", "program": "dft", "energy_above_hull_meV_per_atom": 8, "magnetic_order": "none"}, "run_times": {"this_property": ["r²SCAN+rVV10 single point with band energies, 2 runs (8 atoms, 45 k-points): 30 s (bands at 68 k-points) and 37 s (bands at 36 k-points) on 4 vCPUs (Intel Xeon).", "r²SCAN+rVV10 single point with band energies, 4 runs (8 atoms, 45 k-points): from 10 s (bands at 116 k-points) to 29 s (bands at 320 k-points) on 16 vCPUs, summing to 62 s.", "BoltzTraP2, band interpolation and Boltzmann transport (8 atoms, 2 bands, 312 irreducible k-points): 13 s on 4 vCPUs (AMD EPYC).", "Together these used 22 vCPU-minutes."]}}